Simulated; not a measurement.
{"formula": "NiAl0.5Zn0.5", "space_group": "Pm-3m", "property": "random alloy", "of": {"alloy": "NiAl1-xZnx", "x": 0.5}, "method": {"name": "r²SCAN on a special quasirandom cell of 60 atoms, at 0 K and without the entropy of mixing", "program": "The DFT code, and icet 4.0 for the arrangement", "known_error": "We have no test on such alloys, and in our tests on six alloys of two metals, the mixing energy missed the measured or fitted one by 17 meV per atom on average, and by 48 in Cu–Au."}, "notes": ["The cell's spins were started in the ferromagnetic order that was found for NiZn. No other start was tried, so a lower state may exist, and a real alloy's spins may be disordered. The mixing energy is taken from each end member's own lowest state, which for NiAl has no moments.", "The distances are means over each shared site's 8 nearest atoms.", "The formation energy is relative to ferromagnetic fcc Ni, fcc Al and hcp Zn."], "values": {"mixing_energy_meV_per_atom": -0.6, "interaction_parameter_eV_per_shared_site": -0.005, "formation_energy_eV_per_atom": -0.46, "net_spin_moment_μB_per_atom": 0.0, "density_g_per_cm3": 7.47, "volume_Å3_per_atom": 11.66, "volume_above_vegards_law_percent": 0.0, "mean_nearest_neighbour_distances_Å": {"Ni–Al": 2.47, "Ni–Zn": 2.48}}, "structure": {"cell": {"a": 2.857}, "sites": [["Ni", "1a", 0, 0, 0], [{"Al": 0.5, "Zn": 0.5}, "1b", 0.5, 0.5, 0.5]], "relaxed_in": "r²SCAN", "starting_structure": "one between the relaxed NiAl and NiZn, both begun in the structure of NiAl, which is a measured one from the Crystallography Open Database"}, "ground_state": {"method": "r²SCAN", "program": "dft", "energy_above_hull_meV_per_atom": 7}, "notes_on_the_results": {"notes": ["Among measured and predicted phases the hull is of Ni2ZnAl (P4/mmm), and lies 8 meV per atom below the end members in this structure, from which the mixing energy is taken.", "The mixing energy takes the end members on the cell's own k-points, and would be −0.6 meV per atom with them on their usual meshes. In our tests on small cells of metals, the k-points left errors of up to 4 meV per atom in the mixing energy.", "The cell ended with next to no moment.", "The structure is the supercell's average, in NiAl's symmetry, and the atoms lie up to 0.04 Å from its sites. A learned potential took the relaxation's first steps, and DFT finished it.", "The crystal lies 7 meV per atom above another structure of this formula, one from Alexandria in space group P4/mmm. That structure has a formation energy of −0.467 eV per atom and 11.7 Å³ per atom, and is listed with 4 atoms in its primitive cell. On its own mesh of k-points, that structure's gap is zero in r²SCAN."]}, "run_times": {"this_property": ["r²SCAN single point, 13 runs: from 2 s (2 atoms, 500 k-points, spin-polarised) to 36 s (2 atoms, 4,500 k-points) on 4 vCPUs, summing to 2.6 min.", "r²SCAN single point, 2 runs: 2.8 min (2 atoms, 4,500 k-points, spin-polarised) and 23 min (60 atoms, 150 k-points) on 16 vCPUs (Intel Xeon).", "r²SCAN relaxation, 5 runs (2 atoms): from 9 s (9,826 k-points, 4 steps) to 73 s (9,826 k-points, spin-polarised, 4 steps) on 4 vCPUs, summing to 3.0 min.", "r²SCAN relaxation, 2 runs (60 atoms, 60 k-points, spin-polarised, 5 steps): 94 min to 2.1 h each on 16 vCPUs.", "r²SCAN single point with band energies, 2 runs (2 atoms, bands at 288 k-points): 7 s (2,048 k-points) and 24 s (9,826 k-points, spin-polarised) on 4 vCPUs.", "The learned potential PET-OMat, first guess at the structure, which DFT may not use (2 atoms): 13 s on 4 vCPUs (Intel Xeon).", "The learned potential PET-OMat, relaxations of the shaken end members, with the choice of their supercell (60 atoms): 19 s on 4 vCPUs (AMD EPYC).", "icet and the learned potential PET-OMat, search for a special quasirandom structure, and its relaxation to start DFT from (60 atoms): 21 s on 4 vCPUs (Intel Xeon).", "Together these used 65 vCPU-hours.", "Its runs, timed or not, include those on its pure end members."]}}